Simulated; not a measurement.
{"formula": "La2CrRh3As4", "space_group": "P-4m2", "property": "magnetic moments under pressure", "method": {"name": "r²SCAN, from cells of slightly less and more volume with the shape and atoms relaxed, at 0 K", "program": "dft", "known_error": "In our tests of r²SCAN on three strongly magnetic metals, the net moment's fall with pressure was within 12% of the measured one in two of them, but three times too small in YFe₂, and in 29 crystals whose d ln m/d ln V was 1 or more, another meta-GGA found no magnetic order in half, and typically differed by a factor of two in the rest."}, "notes": ["The remaining notes are on the crystal's structure and ground state.", "r²SCAN puts the magnetic metals Cr, Fe and Co too low in energy beside many of their compounds, so one that has been made can seem unstable, most of all where that element is among its competing phases.", "r²SCAN can give a metal moments that are too large, or that the real one lacks, and can choose the wrong order."], "caution": "The crystal's structure or ground state is in some doubt; see the notes after the results.", "structure": {"cell": {"a": 4.328, "c": 10.1}, "sites": [["La", "2g", 0, 0.5, 0.2599], ["Cr", "1a", 0, 0, 0], ["Rh", "1b", 0.5, 0.5, 0], ["Rh", "2g", 0, 0.5, 0.6138], ["As", "1c", 0.5, 0.5, 0.5], ["As", "1d", 0, 0, 0.5], ["As", "2g", 0, 0.5, 0.8612]], "relaxed_in": "r²SCAN", "starting_structure": "a calculated one from the Alexandria database"}, "values": {"log_moment_slope_with_log_volume": 1.01, "hydrostatic_bulk_modulus_GPa": 123}, "ground_state": {"method": "r²SCAN", "program": "dft", "energy_above_hull_meV_per_atom": 24, "magnetic_order": "ferromagnetic", "kind_of_order_is_decided_in_this_method": false}, "notes_on_the_results": {"notes": ["With 2% less and more volume (steps of 0.02 in ln V), and the shape and atoms relaxed, in the same magnetic order, the pressure changes by +2.57 and −2.34 GPa, which is a bulk modulus of 123 GPa. Each 1% of volume changes a by 0.35% and c by 0.30%.", "The integral of the spin density's size, which is 0.48 μB per atom, changes by −2.09% when squeezed and by +1.96% when stretched, so d ln m/d ln V is 1.01. The net moment changes by −0.039 and +0.033 μB per formula unit.", "The remaining notes are on the crystal's structure and ground state.", "The magnetic order is undecided, since the lowest states are too close to rank with confidence."]}, "run_times": {"this_property": ["r²SCAN relaxation in a fixed cell, 5 runs (10 atoms, 486 k-points, spin-polarised): from 33 s (2 steps) to 51 s (4 steps) on 16 vCPUs (AMD EPYC), summing to 3.4 min."]}}